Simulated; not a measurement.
{"formula": "SrZrF6", "space_group": "Cmme", "property": "Seebeck coefficient against doping and temperature", "of": {"carriers": "holes"}, "method": {"name": "Boltzmann equation at a constant relaxation time, on r²SCAN's bands with spin–orbit coupling", "program": "The DFT code and BoltzTraP2 26.3.1", "known_error": "In our only tests with gaps over 1 eV in r²SCAN, on three oxides and TiCoSb, whose gaps reach 2.2 eV, it fell short of all 14 measured coefficients, typically by a third."}, "notes": ["BoltzTraP2 interpolated the bands from 84 k-points that symmetry leaves distinct, and misses further points near the edges by about 1 meV.", "Each mass is that of one parabolic band with as many holes and the same conductivity or Seebeck coefficient.", "The values without an axis are for grains of all orientations side by side.", "While one sign of carrier conducts, the coefficient depends on how the relaxation time changes with energy, and not on its length. The second set of values has scattering in proportion to the density of states, which in doped crystals missed measurements by more, nearly always falling short, and sometimes had the wrong sign.", "Doping only moves the Fermi level in the static crystal's bands, which is crude at 10²¹ per cm³. Phonon drag and polarons are left out, and whether the crystal can be so doped or so heated isn't calculated.", "The remaining notes are on the crystal's structure and ground state.", "The gap of a halide in r²SCAN is typically 25 to 35% too narrow, by our tests."], "caution": "Some of these results are doubtful; see the notes after them.", "structure": {"cell": {"a": 7.55, "b": 10.946, "c": 5.332}, "sites": [["Sr", "4g", 0, 0.25, 0.4531], ["Zr", "4a", 0.25, 0, 0], ["F", "8m", 0, 0.0764, 0.1543], ["F", "16o", 0.1888, 0.1281, 0.7385]], "relaxed_in": "r²SCAN", "starting_structure": "a calculated one from the Materials Project"}, "values": {"net_doping_per_cm3": [1e+18, 1e+19, 1e+20, 1e+21], "seebeck_coefficient_microvolt_per_K": {"300 K": [700, 502, 309, 146], "600 K": [800, 602, 404, 213], "900 K": [847, 649, 450, 255]}, "seebeck_coefficient_with_scattering_by_density_of_states_microvolt_per_K": {"300 K": [612, 414, 222, 68], "600 K": [722, 524, 327, 144], "900 K": [782, 584, 386, 193]}, "seebeck_coefficient_by_axis_microvolt_per_K": {"a": {"300 K": [691, 493, 300, 135], "600 K": [792, 593, 396, 206], "900 K": [843, 644, 446, 251]}, "b": {"300 K": [728, 531, 338, 172], "600 K": [824, 625, 428, 233], "900 K": [863, 665, 466, 269]}, "c": {"300 K": [701, 503, 310, 148], "600 K": [799, 601, 403, 211], "900 K": [841, 642, 444, 248]}}, "conductivity_over_relaxation_time_1e18_per_ohm_m_s": {"300 K": [0.0072, 0.072, 0.71, 6.3], "600 K": [0.0053, 0.052, 0.52, 4.8], "900 K": [0.0038, 0.038, 0.38, 3.6]}, "conductivity_over_relaxation_time_by_axis_1e18_per_ohm_m_s": {"a": {"300 K": [0.012, 0.12, 1.2, 10], "600 K": [0.0082, 0.082, 0.81, 7.3], "900 K": [0.0058, 0.057, 0.57, 5.3]}, "b": {"300 K": [0.0036, 0.036, 0.37, 3.8], "600 K": [0.0033, 0.033, 0.33, 3.2], "900 K": [0.0026, 0.026, 0.26, 2.5]}, "c": {"300 K": [0.0058, 0.058, 0.57, 5.1], "600 K": [0.0042, 0.042, 0.42, 3.9], "900 K": [0.003, 0.03, 0.3, 2.8]}}, "fermi_level_below_the_valence_band_top_eV": {"300 K": [-0.14, -0.08, -0.02, 0.06], "600 K": [-0.36, -0.24, -0.12, 0.01], "900 K": [-0.6, -0.42, -0.24, -0.05]}, "conductivity_mass_in_electron_masses": {"300 K": [3.9, 3.9, 4.0, 4.5], "600 K": [5.4, 5.4, 5.4, 5.9], "900 K": [7.4, 7.4, 7.5, 7.9]}, "seebeck_mass_in_electron_masses": {"300 K": [5.0, 5.0, 5.1, 5.9], "600 K": [5.4, 5.4, 5.4, 5.4], "900 K": [5.1, 5.1, 5.1, 5.1]}, "highest_power_factor_over_relaxation_time_1e10_W_per_m_K2_s": {"300 K": 13, "600 K": 22, "900 K": 23}, "doping_at_that_power_factor_per_cm3": {"300 K": 1e+21, "600 K": 1e+21, "900 K": 1e+21}, "seebeck_coefficient_at_that_power_factor_microvolt_per_K": {"300 K": 146, "600 K": 213, "900 K": 255}, "gap_of_these_bands_eV": 7.18}, "ground_state": {"method": "r²SCAN", "program": "dft", "energy_above_hull_meV_per_atom": 0, "magnetic_order": "none"}, "notes_on_the_results": {"notes": ["The bands have a gap of 7.18 eV, against a gap of 7.19 eV without spin–orbit coupling.", "Within 0.3 eV of their top, the valence bands have maxima at the zone-boundary point k = (0, 1, 0) (one valley), at Γ (one valley, 0.09 eV lower), at Γ (one valley, 0.16 eV lower), at a point near k = (0, 1, 0.24) (2 valleys, 0.20 eV lower) and further off at other points. Here k is in the reciprocal axes of the conventional cell. Valleys with a barrier of under 15 meV between them count as one.", "The highest power factor is sought among the dopings of 10¹⁷ to 10²¹ per cm³ that give the coefficient the carriers' own sign, and leave the Fermi level within 0.5 eV of the gap. At 300, 600 and 900 K it is still rising at one of those limits."]}, "run_times": {"this_property": ["r²SCAN+SOC single point with band energies, 2 runs (16 atoms, 54 k-points): 23 s (bands at 42 k-points) and 23 s (bands at 66 k-points) on 16 vCPUs (Intel Xeon).", "BoltzTraP2, band interpolation and Boltzmann transport (16 atoms, 21 bands, 84 irreducible k-points): 4 s on 4 vCPUs (AMD EPYC).", "BoltzTraP2, band interpolation and search for valleys (16 atoms, 21 bands, 84 irreducible k-points): 2 s on 4 vCPUs (AMD EPYC).", "Together these used 13 vCPU-minutes."]}}